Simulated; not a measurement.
{"formula": "Y8CoCu2", "space_group": "C2/m", "property": "relaxed structure and formation energy", "method": {"name": "r²SCAN", "program": "dft", "known_error": "On magnetic metals in our tests, it missed measured formation enthalpies by 0.08 eV per atom and volumes by 2% on average. Its competing phases and elements may have used any of our builds. Put on one zero, their energies agreed within 0.13 meV per atom in nine of ten, but about one magnetic run in fifty ended in another state."}, "notes": ["A learned potential took the relaxation's first steps, and DFT finished it. No distortion of lower symmetry was looked for, except any that an order of spins or orbitals brings, so the crystal may be unstable against one.", "The hull is built from a list of measured and predicted phases of these elements, in the same method. Most of those were relaxed by a learned potential and then loosely by DFT, which in a few left the potential's cell as it was.", "In our tests the cohesive energies of 22 transition metals missed by 0.4 eV per atom on average, and a compound carries its elements' errors in proportion.", "The states at the Fermi level are averaged over about 0.1 eV.", "A label such as Y1 counts that element's sites, in the structure's order.", "The formation energy is relative to hcp Y (ferromagnetic in r²SCAN, unlike the real metal; the moments lower that metal by about 40 meV per Y atom), ferromagnetic fcc Co (lower in r²SCAN than its usual form) and fcc Cu.", "Our list of phases has no other structure of this formula, so none was compared.", "r²SCAN puts the magnetic metals Cr, Fe and Co too low in energy beside many of their compounds, so one that has been made can seem unstable, most of all where that element is among its competing phases. In our tests, the formation energies of CoSb, Co₂P, Zr₂Co, HfCo₂, FeGe, FeSi and Cr₃Si lay about 0.1 to 0.2 eV per atom above measured ones, but those of Pt's alloys with Cr or Fe (CrPt₃, FePt, FePt₃ and Fe₃Pt) lay about as far below.", "r²SCAN can give a metal moments that are too large, or that the real one lacks, and can choose the wrong order."], "structure": {"cell": {"a": 17.409, "b": 5.124, "c": 6.684, "beta": 107.33}, "sites": [["Y", "4i", 0.0903, 0, 0.4426], ["Y", "4i", 0.1681, 0, 0.9771], ["Y", "4i", 0.3021, 0, 0.6747], ["Y", "4i", 0.4664, 0, 0.205], ["Co", "2a", 0, 0, 0], ["Cu", "4i", 0.3159, 0, 0.2771]], "relaxed_in": "r²SCAN", "before_relaxation": {"source": "a calculated one from the Alexandria database", "space_group": "C2/m", "cell": {"a": 17.226, "b": 5.121, "c": 6.661, "beta": 106.21}, "sites": [["Y", "4i", 0.0889, 0, 0.4355], ["Y", "4i", 0.1639, 0, 0.9749], ["Y", "4i", 0.2997, 0, 0.6761], ["Y", "4i", 0.4671, 0, 0.2064], ["Co", "2a", 0, 0, 0], ["Cu", "4i", 0.3134, 0, 0.2738]]}}, "values": {"formation_energy_eV_per_atom": -0.078, "energy_above_hull_meV_per_atom": 31, "cohesive_energy_eV_per_atom": 4.21, "band_gap_eV": 0.0, "states_at_fermi_level_per_eV_per_atom": 0.67, "unenhanced_sommerfeld_coefficient_mJ_per_K2_per_mol_of_atoms": 1.58, "density_g_per_cm3": 5.24, "volume_Å3_per_atom": 25.87, "magnetic_order": "ferromagnetic", "kind_of_order_is_decided_in_this_method": true, "net_moment_μB_per_formula_unit": 0.93, "dimensions_of_bonding": 3, "is_polar": false, "nearest_neighbours_Å": {"Y–Cu": 2.74, "Y–Co": 2.91}, "neighbours": {"Y1": "1 Co at 2.91 Å, 2 Cu at 3.30 Å and 10 Y at 3.40 to 3.80 Å", "Y2": "3 Cu (1 at 2.75 and 2 at 3.13 Å), 1 Co at 2.98 Å and 9 Y at 3.40 to 3.78 Å", "Y3": "3 Cu (1 at 2.74 and 2 at 3.36 Å) and 8 Y at 3.40 to 3.58 Å", "Y4": "1 Cu at 2.80 Å, 2 Co at 3.04 Å and 5 Y (1 at 3.29, 2 at 3.42 and 2 at 3.44 Å)", "Co": "8 Y (2 at 2.91, 2 at 2.98 and 4 at 3.04 Å) [cube]", "Cu": "9 Y at 2.74 to 3.36 Å"}, "lowest_mixture_of_other_formulas": [{"formula": "Y", "share_of_atoms": 0.455}, {"formula": "YCu", "space_group": "Pnma", "share_of_atoms": 0.364, "formation_energy_eV_per_atom": -0.242, "structure_is_from": "the Materials Project"}, {"formula": "YCo", "space_group": "R-3m", "share_of_atoms": 0.182, "formation_energy_eV_per_atom": -0.116, "structure_is_from": "the Materials Project"}], "energy_above_that_mixture_meV_per_atom": 31}, "run_times": {"relaxation_and_ground_state": ["The learned potential PET-OMat, first guess at the structure, which DFT may not use (11 atoms): 11 s on 4 vCPUs (AMD EPYC).", "r²SCAN single point (11 atoms, 36 k-points, spin-polarised): 26 s on 4 vCPUs (AMD EPYC).", "r²SCAN single point, 15 runs: from 8 s (11 atoms, 200 k-points, light settings) to 5.5 min (44 atoms, 72 k-points, spin-polarised, light settings) on 16 vCPUs (AMD EPYC), summing to 15 min.", "r²SCAN relaxation, 2 runs (spin-polarised): 33 s (11 atoms, 144 k-points, 6 steps) and 1.7 min (22 atoms, 72 k-points, 5 steps) on 16 vCPUs (AMD EPYC).", "r²SCAN single point with band energies (11 atoms, 384 k-points, bands at 233 k-points, spin-polarised): 38 s on 16 vCPUs (AMD EPYC).", "Together these used 4.9 vCPU-hours."]}}